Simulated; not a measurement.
{"formula": "Cs3PmAc2Se6", "space_group": "C2/m", "property": "refractive index and optical absorption", "method": {"name": "r²SCAN+rVV10 by independent particles, moved to HSE06's gap, without excitons, local fields, phonons or spin–orbit coupling", "program": "our DFT code", "known_error": "We have no test with 4f electrons held in the core, and in our tests on 54 other crystals with direct gaps over 1.2 eV, it missed the refractive index measured below the gap by 3% on average."}, "notes": ["The 4f electrons of Pm are held in the core, so every transition from or to them is missing, and the real crystal can absorb light below these onsets.", "The onsets share the error of HSE06's gap. In our tests on six semiconductors with 4f electrons in the core, HSE06's gap was narrower than the measured one, mostly an edge of absorption, by 0.35 eV on average and by up to 0.6.", "Coordinates of k are in the reciprocal axes of the conventional cell.", "The remaining notes are on the crystal's structure and ground state.", "Pm is calculated as trivalent, with its 4f electrons held in the core, so their moment and levels are left out. Its PAW file is pslibrary's, regenerated with an added f projector that was set by agreement with VASP.", "The gap in r²SCAN+rVV10 is usually too narrow, but the 4f levels that are left out, above all Pr's and Tb's, can really lie inside a wide gap, and make the real one narrower still.", "With spin–orbit coupling a gap in r²SCAN+rVV10 is usually too narrow, so it needn't be nearer the real one than the gap without.", "The ground state's values with spin–orbit coupling are our DFT code's without it, plus the changes that VASP finds in r²SCAN, since our DFT code can't add it with our PAW files that hold 4f electrons in the core."], "caution": "Some of these results are doubtful; see the notes after them.", "structure": {"cell": {"a": 7.803, "b": 13.514, "c": 8.742, "beta": 107.32}, "sites": [["Cs", "2a", 0, 0, 0], ["Cs", "4g", 0, 0.3312, 0], ["Pm", "2d", 0, 0.5, 0.5], ["Ac", "4h", 0, 0.1665, 0.5], ["Se", "4i", 0.2456, 0, 0.6968], ["Se", "8j", 0.2253, 0.3399, 0.6957]], "relaxed_in": "r²SCAN+rVV10", "starting_structure": "a calculated one from the Alexandria database"}, "values": {"refractive_index_at_long_wavelengths": 2.2, "electronic_permittivity": 4.83, "refractive_index_at_589_nm": 2.32, "refractive_index_at_589_nm_by_polarisation": {"perpendicular to the ab plane": 2.26, "along b": 2.36, "along a": 2.36}, "birefringence_at_long_wavelengths": 0.075, "birefringence_at_589_nm": 0.102, "abbe_number": 12, "onset_of_direct_absorption_at_1_per_μm_eV": 3.26, "onset_above_band_gap_eV": 0.27, "onset_of_direct_absorption_at_10_per_μm_eV": 3.43, "direct_absorption_at_589_nm_per_μm": 0, "efficiency_of_an_ideal_solar_cell_0.5_μm_thick_by_direct_absorption_percent": 2.3}, "ground_state": {"method": "r²SCAN+rVV10", "program": "our DFT code", "energy_above_hull_meV_per_atom": 6, "magnetic_order_without_4f_moments": "none"}, "notes_on_the_results": {"notes": ["Every transition is moved up by 0.51 eV, which makes the least direct gap 3.19 eV, as in HSE06. The band gap in HSE06 is 2.99 eV, and without phonons nothing is absorbed between the two.", "The transition across r²SCAN+rVV10's least direct gap, at a point near k = (0.5, 0.37, −0.5), is weak: its Kane energy 2|p|²/m is 0.01 eV, as a mean over polarisations. The first transition at that point whose mean Kane energy is 1 eV or more lies 0.12 eV higher.", "The polarisations' onsets lie close together: their spread, from where one reaches 1 per μm to where all do, is 0.03 eV.", "Up to 10 eV, the mean ε₂, smoothed by 0.1 eV, has peaks of 5.1 at 4.3 eV and 7.6 at 7.0 eV.", "Sunlight (AM1.5G) offers 1.9 mA/cm² above the band gap of 2.99 eV, of which a film 500 nm thick on a mirror, with no reflection at its front, absorbs 1.0 by direct transitions. With only the radiative loss of a perfect absorber with that gap, a film's efficiency would be 2.3%.", "Spin–orbit coupling, which is left out, narrows the least direct gap by an estimated 0.14 eV, and may move the onsets by as much.", "The remaining notes are on the crystal's structure and ground state.", "The ground state's band edges weren't searched for again with spin–orbit coupling, so its gap with that may be too wide."]}, "run_times": {"this_property": ["Our DFT code, HSE06 single point with band energies (12 atoms, 3×3×3 k-mesh, bands at 7 k-points): 6.0 min on 32 vCPUs (Intel Xeon).", "Our DFT code, r²SCAN+rVV10 single point with independent-particle optics, 2 runs (12 atoms, 36 k-points): 95 s (1 k-point for the optics, 59 empty bands) and 31 min (104 empty bands, k·p interpolation between the k-points) on 4 vCPUs (Intel Xeon).", "Together these used 5.4 vCPU-hours."]}}